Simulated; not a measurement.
{"formula": "C13H9NO6", "space_group": "P-1", "property": "orbital make-up of the electronic states", "method": {"name": "r²SCAN+rVV10, with Löwdin's projections of the states", "program": "our DFT code", "known_error": "In our tests on 61 crystals, our DFT code and VASP agreed within 0.05 eV on a centre and 1 point on a share nine times in ten, but another choice of orbitals often changes a share by 10 to 60% of itself, and typically moves a centre by 0.1 eV, or by 0.3 for an early metal's d and 0.7 for a metal's p."}, "notes": ["Our DFT code projects the states on free atoms' orbitals, made orthogonal by Löwdin's method, and our own script averages over energy, so counts and shares are approximate.", "A shell's centre is the mean energy of the middle 80% of its filled states, over all its element's atoms, and its marks are the means around their 10% and 90% points. Its count includes its share of the bonds, so a formally empty shell has one too.", "What a shell has below the lowest energy that is counted, as in the 2s bands of N, O and F, is left out, so its count can be short.", "Energies are from the valence-band top, and states are counted down to −12 eV. A shell may have gaps between its marks, so its centre is a mean and needn't be a level. Weight in a distant band can pull a mark far out, and the centre too.", "The shares of the highest filled and the lowest empty state are means over any states that are degenerate with them. Those within 0.3 eV can differ, since a flatter band nearby can outweigh that state.", "The rest of the states lies in shells that aren't named, such as most elements' outer s, or in no orbital, as between the atoms.", "The remaining notes are on the crystal's structure and ground state.", "In a crystal of molecules, the gap in r²SCAN+rVV10 was typically 35 to 45% narrower than by G₀W₀ in our tests."], "values": {"filled_shells": {"C 2p": {"electrons_per_atom": 2.6, "centre_eV": -5.13, "lower_mark_eV": -9.8, "upper_mark_eV": -1.1}, "H 1s": {"electrons_per_atom": 0.6, "centre_eV": -5.6, "lower_mark_eV": -9.8, "upper_mark_eV": -3.2}, "O 2p": {"electrons_per_atom": 4.4, "centre_eV": -3.95, "lower_mark_eV": -8.4, "upper_mark_eV": -0.9}, "N 2p": {"electrons_per_atom": 1.9, "centre_eV": -8.01, "lower_mark_eV": -8.7, "upper_mark_eV": -6.4}}, "shares_within_0.3_eV_of_the_valence_band_top_percent": {"C 2p": 72, "O 2p": 26, "H 1s": 1, "the rest": 1}, "shares_within_0.3_eV_of_the_conduction_band_bottom_percent": {"C 2p": 49, "O 2p": 32, "N 2p": 16, "H 1s": 1, "the rest": 2}, "shares_of_the_highest_filled_state_percent": {"C 2p": 72, "O 2p": 27, "the rest": 1}, "shares_of_the_lowest_empty_state_percent": {"C 2p": 60, "O 2p": 27, "N 2p": 9, "H 1s": 1, "the rest": 3}}, "structure": {"cell": {"a": 7.262, "b": 8.096, "c": 9.654, "alpha": 87.34, "beta": 76.57, "gamma": 90.73}, "sites": [["C", "2i", 0.0372, 0.4156, 0.3463], ["C", "2i", 0.0678, 0.0755, 0.1644], ["C", "2i", 0.0792, 0.1858, 0.0381], ["C", "2i", 0.076, 0.6374, 0.1083], ["C", "2i", 0.0822, 0.7491, 0.989], ["C", "2i", 0.1013, 0.4018, 0.8], ["C", "2i", 0.122, 0.5134, 0.6829], ["C", "2i", 0.1905, 0.9159, 0.3406], ["C", "2i", 0.2205, 0.0227, 0.215], ["C", "2i", 0.2136, 0.4551, 0.2556], ["C", "2i", 0.2366, 0.5625, 0.1371], ["C", "2i", 0.2614, 0.2241, 0.9396], ["C", "2i", 0.3561, 0.8661, 0.3991], ["H", "2i", 0.027, 0.3269, 0.4357], ["H", "2i", 0.0883, 0.0477, 0.6843], ["H", "2i", 0.2178, 0.7803, 0.9172], ["H", "2i", 0.262, 0.5419, 0.617], ["H", "2i", 0.3128, 0.8435, 0.5143], ["H", "2i", 0.3623, 0.0593, 0.1588], ["H", "2i", 0.3749, 0.5916, 0.0691], ["H", "2i", 0.4126, 0.7516, 0.3517], ["H", "2i", 0.4706, 0.9588, 0.3714], ["O", "2i", 0.0273, 0.8613, 0.4015], ["O", "2i", 0.1071, 0.9704, 0.7678], ["O", "2i", 0.2593, 0.3321, 0.8235], ["O", "2i", 0.3695, 0.3191, 0.4079], ["O", "2i", 0.4148, 0.1735, 0.9454], ["O", "2i", 0.4783, 0.6289, 0.8113], ["N", "2i", 0.3797, 0.3765, 0.2864]], "relaxed_in": "r²SCAN+rVV10", "starting_structure": "a measured one from the Crystallography Open Database"}, "ground_state": {"method": "r²SCAN+rVV10", "program": "our DFT code", "energy_above_hull_meV_per_atom": 345, "magnetic_order": "none"}, "notes_on_the_results": {"notes": ["The remaining notes are on the crystal's structure and ground state.", "Its volume ends 8% smaller than in the measured structure from which it began. The calculation leaves out thermal and zero-point expansion."]}, "run_times": {"this_property": ["Our DFT code, r²SCAN+rVV10 single point with density of states (58 atoms, 36 k-points, 336-point k-mesh for the density of states): 2.8 min on 16 vCPUs (AMD EPYC)."]}}